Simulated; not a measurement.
{"formula": "Yb5Pt3", "space_group": "P6_3/mcm", "property": "electric field gradients and quadrupole couplings", "method": {"name": "r²SCAN", "program": "dft", "known_error": "These runs use's own PAW data, which differ from the ground state's."}, "notes": ["The gradients are for atoms at rest. Vzz is the tensor's principal value of largest size. A site's number counts its element's sites in the structure's order.", "Spin–orbit coupling is left out, which can move the gradients at and beside Yb and Pt. In our tests it moved some heavy elements' by next to nothing, and Bi's in Bi₂Se₃ by over half.", "We haven't compared a gradient at Pt with measurement, so the known error doesn't cover it.", "The remaining notes are on the crystal's structure and ground state.", "r²SCAN binds trivalent Yb too weakly, by about 0.6 eV for each Yb atom beyond its usual error, and divalent YbCl₂ by 0.4, in our tests against measurement. It also puts Yb's filled 4f levels too high, which narrows the gap of a compound of divalent Yb or closes it."], "caution": "Some of these results are doubtful; see the notes after them.", "values": {"sites": {"Yb1": {"Vzz_1e21_V_per_m2": null}, "Yb2": {"Vzz_1e21_V_per_m2": null}, "Pt": {"Vzz_1e21_V_per_m2": -13.2, "asymmetry": 0.21, "Vzz_axis": "along c"}}}, "structure": {"cell": {"a": 8.37, "c": 6.214}, "sites": [["Yb", "4d", "1/3", "2/3", 0], ["Yb", "6g", 0.2631, 0, 0.25], ["Pt", "6g", 0.6131, 0, 0.25]], "relaxed_in": "r²SCAN", "starting_structure": "a calculated one from the Materials Project"}, "ground_state": {"method": "r²SCAN", "program": "dft", "energy_above_hull_meV_per_atom": 3, "magnetic_order": "none", "kind_of_order_is_decided_in_this_method": false}, "notes_on_the_results": {"notes": ["In 10²¹ V/m², Vzz comes out as +15.7 (asymmetry 0.00) at Yb1 and +5.38 (asymmetry 0.83) at Yb2. That isn't given as a value, since the f shell may be partly filled, and this calculation can't be relied on for which of its orbitals are filled.", "By Löwdin's projections in the DFT code, Pt's d orbitals hold 9.06 electrons, and dxy + dx²−y² − (dxz + dyz)/2 − dz² is −0.05, with z along the axis of Vzz. These counts move charge from anions to cations, so they compare only between sites with like neighbours, and to about 0.03 electron. A positive imbalance makes Vzz more positive, but uneven p orbitals, which aren't counted, often outweigh it.", "The gradient at Pt is what is left of large parts that cancel.", "Where the asymmetry is near 1, Vzz's sign and axis say little.", "The remaining notes are on the crystal's structure and ground state.", "Learned potentials relaxed some other structures of this formula and put them higher, and DFT didn't calculate them, so one may still be lower.", "The magnetic order is undecided, since the lowest states are too close to rank with confidence."]}, "run_times": {"this_property": ["r²SCAN single point with electric field gradients (16 atoms, 640 k-points): 2.4 min on 4 vCPUs (Intel Xeon).", "r²SCAN single point with electric field gradients on a coarser k-mesh as a check (16 atoms, 288 k-points): 2.6 min on 4 vCPUs (Intel Xeon).", "r²SCAN single point (16 atoms, 288 k-points): 2.2 min on 4 vCPUs (AMD EPYC).", "Together these used 29 vCPU-minutes."]}}